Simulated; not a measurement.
{"material": "LaRuSi", "space_group": "P4/nmm (129)", "method": "Plane-wave PAW DFT in our DFT code, on a perfect, fully ordered crystal, which may really be disordered, or stable only at another pressure or temperature. The main method, r²SCAN, relaxed it at 0 K within its space group, and searched its primitive cell for a lower electronic or magnetic state. Its Fermi surface is in r²SCAN, PBEsol, LAK (the meta-GGA of Lebeda, Aschebrock and Kümmel), HSE06 and r²SCAN with spin–orbit coupling, all from that structure and any moments, with no further search. Spin–orbit coupling is left out unless it's named. The interpolated bands were cut into sheets at a row of energies, for a thermal mean at 295 K, and Chambers's formula was summed over the electrons' semiclassical orbits on them, without magnetic breakdown. Except in any section on phonons, the scattering isn't calculated. Every state is assumed to have either the same mean free path λ or the same relaxation time, whose size then cancels from the weak-field Hall coefficient.", "definitions": "The Hall tensor R is that of E = (R B) × J, and is negative for electrons. Its mean is a third of its trace. The Hall density is 1/|eR|, from that mean, and counts the carriers only for a single round pocket. ρλ is the resistivity times an equal path, and its mean is that of the mean conductivity. The Hall mobility is the size of the mean R over the mean resistivity, so in an anisotropic metal it mixes directions. It's left out where the anisotropy is extreme, or puts it above the mobility for every choice of axes. The ballistic conductance is per area of the named plane. x lies along a, y in the plane of a and b, and z at right angles to both.", "tests": "Our tests, as shares of a Hall tensor's largest component (or of 0.5e-10 m³/C, if that is more), for assumed scattering: in the main method, finer meshes and sheets moved about 4,000 metals' tensors at 0 K by a median 0.3%, about one in 100 by over 10%, and the worst by 56%. Our own sum over the triangles stands in for the orbits where the usual sheets failed, where ρλ differs over tenfold between directions, or where the tensors at 0 and 295 K lie very far apart. In PBEsol, VASP with BoltzTraP2 repeated 131 cells of up to 8 atoms within a median 2.5% for equal paths and 5% for equal times, though a tenth were over about 20% off, and the worst 73%. The finer settings moved the mean transverse magnetoresistance at 100 T nm by a median 0.3% of itself and up to 20%, where it's over 0.001%. HSE06's k-mesh is twice as coarse as the others', and neither it nor the phonons' meshes were tested.", "lab_check": "Our Hall coefficients missed their lab check, which was fixed beforehand for equal paths. In 15 nonmagnetic compounds at room temperature, two of them silicides and none an aluminide, the main method's differed from the measured ones by a median 59%, with one sign wrong, and 5 of 14 elements' signs were wrong too. For equal times the compounds' differed by 57%, with no sign wrong. With the phonons' own scattering they differed by 39%, with no sign wrong, in the 14 that gave a value. Most of the measurements are of films or were read off figures, and three doubtful ones were left out. Other studies of three of our worst misses, which we looked for only afterwards, differ from those used by up to tenfold and lie nearer to ours, so these figures may overstate our errors up to twofold.", "doubts": ["Some of these results are doubtful; see the notes after them."], "with_the_phonons'_scattering": "Its phonons weren't calculated, so its stability is unchecked too.", "Hall_coefficient_at_295_K_for_assumed_scattering_1e-10_m3_C": {"r²SCAN": {"equal_mean_free_paths": {"field along a": 0.357, "field along c": 2.62, "mean": 1.11}, "equal_relaxation_times": {"field along a": -1.04, "field along c": 2.27, "mean": 0.065}}, "PBEsol": {"equal_mean_free_paths": {"field along a": 0.428, "field along c": 2.9, "mean": 1.25}, "equal_relaxation_times": {"field along a": -1.05, "field along c": 2.26, "mean": 0.054}}, "LAK": {"equal_mean_free_paths": {"field along a": 0.395, "field along c": 2.57, "mean": 1.12}, "equal_relaxation_times": {"field along a": -0.965, "field along c": 2.29, "mean": 0.121}}, "HSE06": {"equal_mean_free_paths": {"field along a": 1.13, "field along c": 3.19, "mean": 1.82}, "equal_relaxation_times": {"field along a": -0.595, "field along c": 2.55, "mean": 0.455}}, "r²SCAN with spin–orbit coupling": {"equal_mean_free_paths": {"field along a": 0.335, "field along c": 2.52, "mean": 1.06}, "equal_relaxation_times": {"field along a": -1.43, "field along c": 2.0, "mean": -0.286}}}, "its_mean_for_equal_paths": {"sign": "All 5 methods with a value have it positive, though they share that assumption.", "range_across_methods_1e-10_m3_C": 0.76, "as_percent_of_their_mean_size": 60.0, "equal_times_give_the_opposite_sign_in": ["r²SCAN with spin–orbit coupling"]}, "from_that_mean": {"r²SCAN": {"sign": "as of holes", "Hall_density_1e22_per_cm3": 5.61, "Hall_density_per_atom": 1.21, "Hall_mobility_for_each_nm_of_path_cm2_V_s": 0.72}, "PBEsol": {"sign": "as of holes", "Hall_density_1e22_per_cm3": 4.99, "Hall_density_per_atom": 1.08, "Hall_mobility_for_each_nm_of_path_cm2_V_s": 0.811}, "LAK": {"sign": "as of holes", "Hall_density_1e22_per_cm3": 5.58, "Hall_density_per_atom": 1.21, "Hall_mobility_for_each_nm_of_path_cm2_V_s": 0.721}, "HSE06": {"sign": "as of holes", "Hall_density_1e22_per_cm3": 3.43, "Hall_density_per_atom": 0.743, "Hall_mobility_for_each_nm_of_path_cm2_V_s": 1.15}}, "by_band_in_r²SCAN_for_equal_paths": {"about": "The bands near the Fermi level, upwards in energy, but for those with next to no part. Two that a screw axis sticks together on a face of the zone count as one.", "bands": [{"percent_of_the_conductivity": 100.0, "part_of_the_mean_Hall_coefficient_1e-10_m3_C": 1.11}]}, "magnetoresistance": {"about": "The rise of the resistivity in a field, in % and to no finer than 0.001, for equal paths. It depends only on the field times the path. A mean is over fields and currents along x, y and z. These values have no lab check.", "transverse_mean": {"r²SCAN": {"100 T nm": 0.58, "1000 T nm": 24.0}, "PBEsol": {"100 T nm": 0.62, "1000 T nm": 25.0}, "LAK": {"100 T nm": 0.57, "1000 T nm": 24.0}, "HSE06": {"100 T nm": 0.62, "1000 T nm": 25.0}, "r²SCAN with spin–orbit coupling": {"100 T nm": 0.76, "1000 T nm": 29.0}}, "longitudinal_mean": {"r²SCAN": {"100 T nm": 0.38, "1000 T nm": 12.0}, "PBEsol": {"100 T nm": 0.4, "1000 T nm": 13.0}, "LAK": {"100 T nm": 0.39, "1000 T nm": 12.0}, "HSE06": {"100 T nm": 0.41, "1000 T nm": 13.0}, "r²SCAN with spin–orbit coupling": {"100 T nm": 0.38, "1000 T nm": 10.0}}, "in_r²SCAN_at_100_T_nm": {"field along x": {"current along x": 0.39, "current along y": 0.65, "current along z": 0.57}, "field along y": {"current along x": 0.65, "current along y": 0.39, "current along z": 0.57}, "field along z": {"current along x": 0.51, "current along y": 0.51, "current along z": 0.35}}}, "Fermi_surface": {"r²SCAN": {"rho_lambda_1e-16_ohm_m2": {"along a": 17.6, "along c": 12.5, "mean": 15.5}, "mean_speed_1e5_m_s": 3.9, "ballistic_conductance_1e15_S_m2": {"(001)": 0.522, "(100)": 0.426, "(110)": 0.436, "(101)": 0.49, "(111)": 0.468}}, "PBEsol": {"rho_lambda_1e-16_ohm_m2": {"along a": 17.7, "along c": 12.3, "mean": 15.4}, "mean_speed_1e5_m_s": 3.84, "ballistic_conductance_1e15_S_m2": {"(001)": 0.532, "(100)": 0.428, "(110)": 0.434, "(101)": 0.492, "(111)": 0.466}}, "LAK": {"rho_lambda_1e-16_ohm_m2": {"along a": 17.6, "along c": 12.6, "mean": 15.5}, "mean_speed_1e5_m_s": 3.85, "ballistic_conductance_1e15_S_m2": {"(001)": 0.519, "(100)": 0.424, "(110)": 0.435, "(101)": 0.488, "(111)": 0.466}}, "HSE06": {"rho_lambda_1e-16_ohm_m2": {"along a": 18.2, "along c": 12.4, "mean": 15.8}, "mean_speed_1e5_m_s": 4.65, "ballistic_conductance_1e15_S_m2": {"(001)": 0.526, "(100)": 0.412, "(110)": 0.426, "(101)": 0.481, "(111)": 0.457}}, "r²SCAN with spin–orbit coupling": {"rho_lambda_1e-16_ohm_m2": {"along a": 17.9, "along c": 12.5, "mean": 15.7}, "mean_speed_1e5_m_s": 3.8, "ballistic_conductance_1e15_S_m2": {"(001)": 0.518, "(100)": 0.415, "(110)": 0.429, "(101)": 0.484, "(111)": 0.463}}}, "at_0_K": {"Hall_coefficient_1e-10_m3_C": {"r²SCAN": {"equal_mean_free_paths": {"field along a": 0.771, "field along c": 2.56, "mean": 1.37}, "equal_relaxation_times": {"field along a": -1.04, "field along c": 2.15, "mean": 0.024}}}, "largest_change_of_a_component_with_finer_meshes_and_sheets_in_r²SCAN": {"equal_mean_free_paths": {"1e-10_m3_C": 0.004, "percent_of_the_largest_component": 0.2}, "equal_relaxation_times": {"1e-10_m3_C": 0.004, "percent_of_the_largest_component": 0.2}}}, "copper_calculated_likewise": {"Hall_coefficient_at_295_K_1e-10_m3_C": {"with_the_phonons'_scattering": {"r²SCAN": -0.399, "PBEsol": -0.389, "RPBE": -0.477}, "equal_mean_free_paths": {"r²SCAN": -0.357, "PBEsol": -0.358, "LAK": -0.35, "HSE06": -0.375}, "equal_relaxation_times": {"r²SCAN": -0.452, "PBEsol": -0.453, "LAK": -0.444, "HSE06": -0.472}}, "transverse_magnetoresistance_at_100_T_nm_percent": {"r²SCAN": 0.027, "PBEsol": 0.027, "LAK": 0.027, "HSE06": 0.028}}, "structure_in_r²SCAN": {"conventional_cell": {"lengths_A": [4.2467, 4.2467, 7.1956], "angles_deg": [90.0, 90.0, 90.0]}, "primitive_vectors_A": [[4.2467, 0.0, 0.0], [0.0, 4.2467, 0.0], [0.0, 0.0, 7.1956]], "fractional_sites": [["La", 0.5, 0.0, 0.3131], ["La", 0.0, 0.5, 0.6869], ["Ru", 0.0, 0.0, 0.0], ["Ru", 0.5, 0.5, 0.0], ["Si", 0.5, 0.0, 0.8374], ["Si", 0.0, 0.5, 0.1626]]}, "notes_on_the_results": {"doubts": ["In HSE06 the program warned of a possible lower state, with a gap or unpaired spins, though true metals can get that warning too. None was searched for.", "For a field along at least one axis, the Hall coefficient's sign depends on the scattering."]}, "run_times": ["r²SCAN relaxation of the crystal, with a search for lower electronic states, in our DFT code (6 atoms): 143 s on 32 vCPUs (Intel Xeon).", "r²SCAN Fermi sheets at 295 K, with their orbits in a magnetic field, in our DFT code (6 atoms): 67 s on 16 vCPUs (Intel Xeon).", "r²SCAN Fermi sheets at 0 K, with their orbits in a magnetic field, in our DFT code, 2 runs (6 atoms): 14 to 65 s each on 16 vCPUs (AMD EPYC, Intel Xeon).", "PBEsol Fermi sheets at 295 K, with their orbits in a magnetic field, in our DFT code (6 atoms): 29 s on 16 vCPUs (Intel Xeon).", "LAK Fermi sheets at 295 K, with their orbits in a magnetic field, in our DFT code (6 atoms): 68 s on 16 vCPUs (Intel Xeon).", "HSE06 Fermi sheets at 295 K, with their orbits in a magnetic field, in our DFT code (6 atoms): 68 s on 16 vCPUs (AMD EPYC).", "r²SCAN with spin–orbit coupling Fermi sheets at 295 K, with their orbits in a magnetic field, in our DFT code (6 atoms): 149 s on 16 vCPUs (Intel Xeon)."]}